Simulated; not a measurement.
{"formula": "Ti3NbPd", "space_group": "C2/m", "property": "orbital make-up of the electronic states", "method": {"name": "r²SCAN, with Löwdin's projections of the states", "program": "our DFT code", "known_error": "In our tests on 61 crystals, our DFT code and VASP agreed within 0.05 eV on a centre and 1 point on a share nine times in ten, but another choice of orbitals often changes a share by 10 to 60% of itself, and typically moves a centre by 0.1 eV, or by 0.3 for an early metal's d and 0.7 for a metal's p."}, "notes": ["Our DFT code projects the states on free atoms' orbitals, made orthogonal by Löwdin's method, and our own script averages over energy, so counts and shares are approximate.", "A shell's centre is the mean energy of the middle 80% of its filled states, over all its element's atoms, and its marks are the means around their 10% and 90% points. Its count includes its share of the bonds, so a formally empty shell has one too.", "Energies are from the Fermi level, and states are counted down to −12 eV, or −17 for Ti 3d and Nb 4d. A shell may have gaps between its marks, so its centre is a mean and needn't be a level. Weight in a distant band can pull a mark far out, and the centre too.", "Densities of states are of both spins, and are converged to about 5%, except beside narrow peaks and in dips. Those at the Fermi level are averaged over about 0.1 eV, so beside a steep edge they take in its tail.", "The rest of the states lies in shells that aren't named, such as most elements' outer s, or in no orbital, as between the atoms. Most metals' empty p shells aren't projected on, so their neighbours' counts and shares take in part of that weight."], "values": {"filled_shells": {"Ti 3d": {"electrons_per_atom": 2.9, "centre_eV": -1.28, "lower_mark_eV": -3.6, "upper_mark_eV": -0.2}, "Nb 4d": {"electrons_per_atom": 4.5, "centre_eV": -1.6, "lower_mark_eV": -3.0, "upper_mark_eV": -0.4}, "Pd 4d": {"electrons_per_atom": 9.2, "centre_eV": -3.86, "lower_mark_eV": -4.8, "upper_mark_eV": -2.3}}, "states_at_the_fermi_level_per_eV_per_atom": 1.13, "mean_states_per_eV_per_atom_in_ranges_from_the_fermi_level": {"−1.5 to 0 eV": 1.23, "−0.3 to 0 eV": 1.28, "0 to 0.3 eV": 1.01, "0 to 1.5 eV": 1.09}, "shares_at_the_fermi_level_percent": {"Ti 3d": 68, "Nb 4d": 15, "Pd 4d": 3, "the rest": 14}, "states_at_the_fermi_level_per_eV_per_atom_of_its_element": {"Ti 3d": 1.28, "Nb 4d": 0.83, "Pd 4d": 0.2}}, "structure": {"cell": {"a": 9.956, "b": 3.298, "c": 10.111, "beta": 91.47}, "sites": [["Ti", "4i", 0.0347, 0, 0.3485], ["Ti", "4i", 0.2592, 0, 0.7581], ["Ti", "4i", 0.4463, 0, 0.1405], ["Nb", "4i", 0.3393, 0, 0.4472], ["Pd", "4i", 0.143, 0, 0.0549]], "relaxed_in": "r²SCAN", "starting_structure": "a calculated one from the Alexandria database"}, "ground_state": {"method": "r²SCAN", "program": "our DFT code", "energy_above_hull_meV_per_atom": 68, "magnetic_order": "none"}, "notes_on_the_results": {"notes": ["Within 1.5 eV of the Fermi level the density of states, per eV and atom and averaged over about 0.1 eV, is highest (1.52) at −0.60 eV. It stays above half of that from −1.48 to +1.23 eV. Within 1.5 eV of the Fermi level it is lowest (0.69) at +1.30 eV."]}, "run_times": {"this_property": ["Our DFT code, r²SCAN single point with density of states (10 atoms, 484 k-points, 3,087-point k-mesh for the density of states): 55 s on 16 vCPUs (AMD EPYC)."]}}